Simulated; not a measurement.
{"formula": "Li3Al3(PO4)3(OH)2F", "space_group": "P1", "property": "relaxed structure and formation energy", "method": {"name": "r²SCAN", "program": "dft", "known_error": "On oxides and halides in our tests, it missed measured formation enthalpies by 0.07 eV per atom and volumes by 1% on average. Its competing phases and elements may have used any of our builds. Put on one zero, their energies agreed within 0.13 meV per atom in nine of ten, but about one magnetic run in fifty ended in another state."}, "notes": ["The hull is built from a list of measured and predicted phases of these elements, in the same method. Most of those were relaxed by a learned potential and then loosely by DFT, which in a few left the potential's cell as it was.", "A label such as Li1 counts that element's sites, in the structure's order.", "Our list of phases has no other structure of this formula, so none was compared.", "The relaxed crystal is itself among the listed phases, one from the Materials Project.", "The gap in r²SCAN is typically 20 to 30% too narrow, by our tests."], "caution": "Some of these results are doubtful; see the notes after them.", "values": {"formation_energy_eV_per_atom": -2.682, "energy_above_hull_meV_per_atom": 1, "cohesive_energy_eV_per_atom": 5.41, "band_gap_eV": 6.82, "density_g_per_cm3": 3.05, "volume_Å3_per_atom": 9.21, "magnetic_order": "none", "dimensions_of_bonding": 3, "is_polar": true, "nearest_neighbours_Å": {"H–O": 0.97, "P–O": 1.52, "Al–O": 1.83, "Al–F": 1.89, "Li–F": 1.94, "Li–O": 1.96}, "neighbours": {"Li1 and Li5": "1 F at 1.94 Å and 5 O (4 at 2.03 to 2.12 and 1 at 2.70 to 2.73 Å) [2 more O at 3.22 to 3.25 Å]", "Li2 and Li6": "6 O (5 at 1.96 to 2.13 and 1 at 2.75 to 2.80 Å) [more O from 3.25 Å]", "Li3 and Li4": "6 O (5 at 1.97 to 2.12 and 1 at 2.81 Å) and 1 Li at 2.76 Å [more O from 3.26 Å]", "Al1, Al2, Al3 and Al6": "5 O at 1.83 to 1.92 Å and 1 F at 1.89 to 1.90 Å [AlO₅F octahedron, angles 86 to 95°]", "Al4 and Al5": "6 O at 1.86 to 1.92 Å [AlO₆ octahedron, angles 87 to 94°]", "H1, H2, H3 and H4": "1 O at 0.97 to 0.98 Å, facing 1 O at 1.91 to 1.93 Å (O–H···O 159 to 161°)", "P1, P2, P3, P4, P5 and P6": "4 O at 1.52 to 1.55 Å", "O1, O2, O3, O9, O10, O11, O12, O19, O20, O21, O22 and O28": "1 P at 1.53 to 1.54 Å, 1 Al at 1.83 to 1.90 Å and 1 Li at 2.03 to 2.11 Å", "O4, O8, O13, O18, O23 and O27": "1 P at 1.52 to 1.54 Å, 1 Al at 1.86 to 1.91 Å (P–O–Al 138 to 143°) and 1 Li at 2.70 to 2.81 Å", "O5, O15, O16 and O24": "1 H at 0.97 to 0.98 Å, 2 Al at 1.88 to 1.90 Å and 1 Li at 1.96 to 1.98 Å", "O6, O7, O14, O17, O25 and O26": "1 P at 1.54 to 1.55 Å, 1 Al at 1.90 to 1.92 Å and 2 Li at 2.02 to 2.13 Å", "F1 and F2": "2 Al at 1.89 to 1.90 Å and 1 Li at 1.94 Å"}, "shortest_distances_of_other_pairs_Å": {"Li–P": 2.61, "Li–Al": 2.9, "Al–Al": 3.47}, "lowest_mixture_of_other_formulas": [{"formula": "LiAl(PO4)(OH)", "space_group": "P-1", "share_of_atoms": 0.692, "formation_energy_eV_per_atom": -2.556, "structure_is_from": "the Materials Project"}, {"formula": "LiAl(PO4)F", "space_group": "P-1", "share_of_atoms": 0.308, "formation_energy_eV_per_atom": -2.969, "structure_is_from": "the Materials Project"}], "energy_above_that_mixture_meV_per_atom": 1}, "structure": {"cell": {"a": 5.037, "b": 7.079, "c": 14.051, "alpha": 90.99, "beta": 93.4, "gamma": 106.62}, "sites": [["Li", "1a", 0, 0, 0], ["Li", "1a", 0.1846, 0.6678, 0.0516], ["Li", "1a", 0.3317, 0.318, 0.3325], ["Li", "1a", 0.5173, 1.0015, 0.3848], ["Li", "1a", 0.6625, 0.6642, 0.6696], ["Li", "1a", 0.8462, 0.3313, 0.7202], ["Al", "1a", 0.2585, 0.9908, 0.1935], ["Al", "1a", 0.2601, 0.9976, 0.6923], ["Al", "1a", 0.5948, 0.3297, 0.0256], ["Al", "1a", 0.5905, 0.3283, 0.5266], ["Al", "1a", 0.9236, 0.658, 0.3591], ["Al", "1a", 0.926, 0.6602, 0.8612], ["H", "1a", 0.0127, 0.4079, 0.9537], ["H", "1a", 0.343, 0.7377, 0.2851], ["H", "1a", 0.5034, 0.5797, 0.4332], ["H", "1a", 0.6771, 0.075, 0.6199], ["P", "1a", 0.1899, 0.6024, 0.568], ["P", "1a", 0.3228, 0.3837, 0.8183], ["P", "1a", 0.5266, 0.9379, 0.8983], ["P", "1a", 0.6582, 0.7181, 0.1498], ["P", "1a", 0.8595, 0.2684, 0.2318], ["P", "1a", 0.9889, 0.0505, 0.4852], ["O", "1a", 0.0335, 0.1233, 0.2443], ["O", "1a", 0.1511, 0.5296, 0.8052], ["O", "1a", 0.1694, 0.2091, 0.7506], ["O", "1a", 0.1851, 0.6589, 0.4633], ["O", "1a", 0.2268, 0.8229, 0.2978], ["O", "1a", 0.2295, 0.8435, 0.9307], ["O", "1a", 0.2867, 0.1432, 0.4547], ["O", "1a", 0.3278, 0.3234, 0.9228], ["O", "1a", 0.3435, 0.7789, 0.6347], ["O", "1a", 0.3602, 0.4556, 0.5823], ["O", "1a", 0.4846, 0.8631, 0.1368], ["O", "1a", 0.505, 0.5432, 0.0822], ["O", "1a", 0.5109, 0.998, 0.7955], ["O", "1a", 0.5624, 0.1722, 0.264], ["O", "1a", 0.56, 0.1604, 0.631], ["O", "1a", 0.6198, 0.4944, 0.4205], ["O", "1a", 0.6206, 0.4807, 0.7877], ["O", "1a", 0.6651, 0.6599, 0.2541], ["O", "1a", 0.6784, 0.1119, 0.9669], ["O", "1a", 0.7, 0.7927, 0.9114], ["O", "1a", 0.8196, 0.1982, 0.4718], ["O", "1a", 0.8372, 0.8764, 0.4169], ["O", "1a", 0.8434, 0.3297, 0.1293], ["O", "1a", 0.8953, 0.4932, 0.9648], ["O", "1a", 0.8922, 0.5123, 0.599], ["O", "1a", 0.9555, 0.8152, 0.1186], ["O", "1a", 0.9918, 0.9901, 0.5897], ["O", "1a", 1.0102, 0.441, 0.3013], ["F", "1a", 0.3044, 0.1527, 0.0862], ["F", "1a", 0.97, 0.8188, 0.7533]], "relaxed_in": "r²SCAN", "before_relaxation": {"source": "a calculated one from the Materials Project", "space_group": "P1", "cell": {"a": 5.088, "b": 7.137, "c": 14.213, "alpha": 90.62, "beta": 93.25, "gamma": 106.84}, "sites": [["Li", "1a", 0, 0, 0], ["Li", "1a", 0.1379, 0.6312, 0.0739], ["Li", "1a", 0.3315, 0.3284, 0.3302], ["Li", "1a", 0.4906, 0.9791, 0.3999], ["Li", "1a", 0.6725, 0.6707, 0.6679], ["Li", "1a", 0.8177, 0.2986, 0.7402], ["Al", "1a", 0.2382, 0.9858, 0.2003], ["Al", "1a", 0.2563, 0.9912, 0.6987], ["Al", "1a", 0.5812, 0.3228, 0.0317], ["Al", "1a", 0.5839, 0.3225, 0.533], ["Al", "1a", 0.9093, 0.653, 0.3661], ["Al", "1a", 0.9169, 0.653, 0.868], ["H", "1a", 0.0066, 0.4028, 0.9614], ["H", "1a", 0.3291, 0.7365, 0.292], ["H", "1a", 0.485, 0.5695, 0.4382], ["H", "1a", 0.6808, 0.0732, 0.6275], ["P", "1a", 0.1837, 0.5966, 0.5715], ["P", "1a", 0.3143, 0.3777, 0.8265], ["P", "1a", 0.5174, 0.9309, 0.903], ["P", "1a", 0.6361, 0.7123, 0.1583], ["P", "1a", 0.8429, 0.2648, 0.236], ["P", "1a", 0.981, 0.0452, 0.4943], ["O", "1a", 0.0172, 0.1209, 0.2508], ["O", "1a", 0.1367, 0.5182, 0.8112], ["O", "1a", 0.1658, 0.2002, 0.7607], ["O", "1a", 0.1853, 0.6502, 0.4657], ["O", "1a", 0.2087, 0.8195, 0.3047], ["O", "1a", 0.2176, 0.8398, 0.9327], ["O", "1a", 0.2805, 0.1335, 0.4648], ["O", "1a", 0.3138, 0.322, 0.9321], ["O", "1a", 0.3364, 0.7745, 0.6369], ["O", "1a", 0.3535, 0.451, 0.588], ["O", "1a", 0.4547, 0.8506, 0.1432], ["O", "1a", 0.4893, 0.5344, 0.0925], ["O", "1a", 0.5141, 0.9909, 0.7994], ["O", "1a", 0.544, 0.1704, 0.266], ["O", "1a", 0.557, 0.1557, 0.6384], ["O", "1a", 0.608, 0.4868, 0.4258], ["O", "1a", 0.6128, 0.4733, 0.7967], ["O", "1a", 0.6409, 0.6595, 0.2639], ["O", "1a", 0.6647, 0.1053, 0.9714], ["O", "1a", 0.6913, 0.787, 0.9178], ["O", "1a", 0.8118, 0.1911, 0.4779], ["O", "1a", 0.8284, 0.8685, 0.4283], ["O", "1a", 0.8373, 0.3259, 0.133], ["O", "1a", 0.8839, 0.4863, 0.9718], ["O", "1a", 0.8838, 0.5114, 0.6005], ["O", "1a", 0.9338, 0.8101, 0.1278], ["O", "1a", 0.98, 0.9894, 0.6], ["O", "1a", 0.9927, 0.4387, 0.3041], ["F", "1a", 0.2903, 0.1466, 0.0919], ["F", "1a", 0.9671, 0.8118, 0.7588]]}}, "notes_on_the_results": {"notes": ["DFT reaches this structure both by itself and after a learned potential has taken the relaxation's first steps. No distortion of lower symmetry was looked for, except any that an order of spins or orbitals brings, so the crystal may be unstable against one.", "The crystal's relaxation moved far from the starting structure.", "Through their 5 O and 1 F, Li1 and Li5 each share edges with 1 Li, 3 Al and 1 P, and corners with 1 Al and 3 P. Through their 6 O, Li2 to Li4 and Li6 each share edges with 1 Li, 3 Al and 1 P, and corners with 1 Al and 3 P. Through its 5 to 6 O and 0 to 1 F, each Al shares edges with 2 to 4 Li, and corners with 0 to 2 Li, 2 Al (Al–O/F–Al 134 to 139°) and 4 P. Through its 4 O, each P shares an edge with 1 Li, and corners with 3 Li and 4 Al.", "The formation energy is relative to bcc Li, fcc Al, H₂ molecules, black P (measured enthalpies usually start from red P or else from white P, which lies higher), O₂ molecules and F₂ molecules.", "No moments survive from a start with parallel spins.", "Whether the band gap is direct is left open, since the calculated cell is nearly 3 copies of a smaller one, whose bands it folds together."]}, "run_times": {"relaxation_and_ground_state": ["The learned potential PET-MAD, first guess at the structure, which DFT may not use (52 atoms): 35 s on 4 vCPUs (AMD EPYC).", "r²SCAN single point, 3 runs (52 atoms): from 38 s (24 k-points, spin-polarised) to 71 s (96 k-points) on 16 vCPUs (Intel Xeon), summing to 2.7 min.", "r²SCAN relaxation, 2 runs (52 atoms): 29 s (24 k-points, 5 steps) and 45 s (16 k-points, 6 steps) on 16 vCPUs (Intel Xeon).", "r²SCAN single point with band energies, 2 runs (52 atoms, 24 k-points): 52 s (bands at 46 k-points) and 1.9 min (bands at 108 k-points) on 16 vCPUs (Intel Xeon).", "Together these used 1.8 vCPU-hours."]}}